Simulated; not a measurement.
{"subject": "A step of wet etching: the Si–O bond of Si(CH₃)₃–OSiH₃, attacked in water by HF with H₃PO₄, with 3 further water molecules", "context": "The cluster is a free molecule that stands for one site of a low-k organosilicate, with no lattice to hold it. The etchant is met in hot phosphoric acid with a fluoride. Clusters and etchants are crossed systematically, so this needn't be a workable etch, and one step's rate isn't a film's etch rate.", "cluster_smiles": "C[Si:1](C)(C)[O:2][SiH3]", "etchant_smiles": "[FH:3].OP(O)(O)=O", "numbered_atoms": "1 is the centre, 2 leaves it, and 3 or an atom like it attacks. Protons on N, O, S and halogens are free to move, so the names are of the starting forms.", "total_charge": 0, "method": {"search": "A learned potential (OrbMol-v2), with a correction for the solvent that we fitted to DFT, searched at random for the complexes, intermediates and saddles, with protons passing directly or by way of the other molecules. It kept only paths on which the named etchant breaks the named bond, though a water may bind the centre too, and which leave the cluster's other bonds whole. So an attack by another of the molecules, on another bond or on a capping group may be faster. Most of that search ran on a quicker network that we taught to copy the potential, which then refined the lowest. All structures are closed shells, so no path by way of radicals, or of the solid's own electrons and holes, was searched.", "structures_and_vibrations": "B3LYP-D4 in PySCF, in a C-PCM continuum of water with SMD's radii (but at least 2 Å for metals), then converged the lowest candidates, followed each saddle downhill to both its ends by relaxations in short steps, and gave the vibrations, by differences of its forces. Its basis is def2-SVP on H to F, and def2-TZVP on heavier atoms without the main groups' f functions, with diffuse functions on N, chalcogens and halogens. Every structure, vibration and energy here is from DFT or beyond. ", "energies": "Final energies are single points by PySCF, in the def2-TZVPD basis with density fitting, in SMD's continuum of water at 25 °C, with SMD18's radii for Br and I and at least 2 Å for each metal. Elements past Kr have def2's scalar-relativistic core potentials, and there is no other relativity, no spin–orbit coupling and no counterpoise correction. The second continuum is C-PCM, with 1.2 times the van der Waals radii (1.32 Å for H, and at least 2.4 Å for metals) and no surface tensions. The values in a vacuum are on the same structures. There most ions with two or more negative charges don't bind their last electrons, which only the basis holds in. CCSD(T) is a composite estimate of its basis limit in a vacuum, with ωB97M-V's solvation energy added: Hartree–Fock in quadruple zeta, MP2's correlation extrapolated from triple and quadruple zeta (both by PySCF), and Psi4's DLPNO-CCSD(T) less its local MP2 in triple zeta, with its normal cut-offs, but for a tight one on pairs and looser ones on triples. The bases are jun-cc-pV(n+d)Z for H, B to F and Al to Cl, cc-pwCVnZ for the d block, and aug-cc-pwCVnZ less its highest diffuse shell for the heavier p block, with core potentials from Cu on. The d block's outer cores and the heavier p block's d shells are correlated, and other cores are frozen. On 14 small reactions of ours, the local approximation was 0.014 eV (0.6% of their mean size) from canonical CCSD(T) on average, and at most 0.04 eV (3%), and bound every complex a little too weakly.", "charges_and_bond_orders": "Charges, Wiberg's bond orders (both in intrinsic atomic orbitals) and frontier levels are ωB97M-V's in SMD. Atoms are numbered by their lines in that point's own structure, and angles are in degrees.", "free_energies": "A free energy adds to each method's energy the zero-point and thermal terms of a rigid rotor and harmonic oscillator, with Grimme's free-rotor entropy for soft modes, at 1 mol/L. Each state is the lowest arrangement that was found for it, with no symmetry number or entropy of conformers, so values are for one bond. Changes of conformer and of hydrogen bonds, the moves of protons away from an intermediate's centre or within the reactants' and products' complexes, and a metal's uptake of water are all taken to be fast.", "barriers_and_rates": "The barrier is the largest rise in free energy along the path, from the separate reactants, their complex, or any intermediate that is reached before that rise's top. B3LYP-D4, with estimated thermal terms, judges which minima off the path are so reached. But where such a minimum seemed deep enough to raise the barrier, and its way in lay within about 30 kJ/mol of that top, ωB97M-V at 25 °C settles it for all methods. Every method's barrier is along the path that is lowest by ωB97M-V, which needn't be its own lowest. Rates are Eyring's, with no tunnelling or recrossing. The continuum is that of pure water at 25 °C at every temperature, which is a rough stand-in for a hot or concentrated bath, and its own entropy is counted in the energy. Bringing molecules together costs a gas's entropy here, so a barrier from the separate reactants probably grows too fast with temperature, by roughly 15 kJ/mol in 100 K, and these rates give no reliable activation energy."}, "known_errors": "These calculations missed their check against measurements, in every method. On 31 measured rates of molecules in water, ωB97M-V's barriers are 13 kJ/mol (17%) off on average, which is over a hundredfold in rate. It orders 49 of 53 clearly different pairs of molecules' rates rightly, but its differences are about as far off as the measured ones are large. Against 19 etch rates of Si, Ge and their compounds, each taken as one site's barrier, it's 27 kJ/mol (30%) off, and orders only 16 of 21 clear pairs rightly, so it doesn't predict selectivities. Its 22 activation energies are 30 kJ/mol (51%) too low on average. No molecule tested an oxidation, fluoride's attack on Si, or any bond of Si or Ge but Si–O, and nothing tested HfO₂, ZrO₂, a low-k film or any III–V compound but AlN. For Si–O bonds, ωB97M-V's barriers are 13 kJ/mol (19%) too high on average for four methylsiloxanes with H₃O⁺ and OH⁻, but 30 (30%) too low against six etch rates of silica. In our own tests, three new searches in place of the one, with an earlier and less thorough way of following them up, moved 102 barriers by 4 kJ/mol (6%) on average, 13 of them by over 10, and by at most 26. Converging and vibrating the structures again in a triple-zeta basis on every atom moved 21 smaller cases' barriers by 1.2 kJ/mol (1.4%) on average, and by at most 4. The forces leave out the grid's response. Adding it, on a finer grid, moved 34 structures' free energies by 0.3 kJ/mol on average (0.4% of a typical barrier), and by at most 3.", "separate_reactants": {"about": "The zero of every level is the cluster alone at 1 mol/L, and the etchant together with its waters at 1 mol/L, each in the continuum. That leaves out the coming together of HF and H₃PO₄ from a dilute bath, whose free energy is +3 kJ/mol by ωB97M-V at 1 mol/L, from three waters round each.", "cluster": {"centre": "Si2", "centre's_charge": 1.59, "centre's_neighbours": [{"atoms": "Si2–O5", "group": "O(Si), which leaves", "length_ang": 1.673, "bond_order": 0.7, "charge": -1.01, "hydrogen_bonds_accepted": 0}, {"atoms": "Si2–C1", "group": "CH₃", "length_ang": 1.865, "bond_order": 0.82, "charge": -0.92, "angle_from_the_leaving_atom": 108}, {"atoms": "Si2–C3", "group": "CH₃", "length_ang": 1.862, "bond_order": 0.84, "charge": -0.91, "angle_from_the_leaving_atom": 107}, {"atoms": "Si2–C4", "group": "CH₃", "length_ang": 1.865, "bond_order": 0.82, "charge": -0.92, "angle_from_the_leaving_atom": 108}], "highest_filled_eV": -10.222, "lowest_empty_eV": 1.002}, "etchant_with_its_waters": {"molecules": "H₃PO₄ + HF + 3 H₂O", "highest_filled_eV": -11.449}}, "mechanism": "direct: no adduct of the new group was found to lie on the path", "lowest_path_found": [{"point": "the reactants' complex", "molecules": "Si₂C₃H₁₂O + H₃PO₄ + HF + 3 H₂O", "free_energy_at_25_C_kJ_per_mol": {"ωB97M-V": 24.4, "PBE0-D3(BJ)": 21.0, "r²SCAN-D4": 21.4, "LC-ωPBE-D3(BJ)": 21.8, "ωB97M-V in C-PCM": 30.0}, "energy_without_thermal_terms_by_ωB97M-V_kJ_per_mol": -35.5, "centre": "Si2", "centre's_charge": 1.57, "centre's_neighbours": [{"atoms": "Si2–O5", "group": "O(Si), which leaves", "length_ang": 1.702, "bond_order": 0.66, "charge": -0.98, "hydrogen_bonds_accepted": 1}, {"atoms": "Si2–C1", "group": "CH₃", "length_ang": 1.86, "bond_order": 0.84, "charge": -0.91, "angle_from_the_leaving_atom": 108}, {"atoms": "Si2–C3", "group": "CH₃", "length_ang": 1.858, "bond_order": 0.85, "charge": -0.9, "angle_from_the_leaving_atom": 106}, {"atoms": "Si2–C4", "group": "CH₃", "length_ang": 1.863, "bond_order": 0.84, "charge": -0.91, "angle_from_the_leaving_atom": 107}]}, {"point": "saddle 1", "what": "Between the two ends of its descents, Si2–F7 forms, Si2–O5 breaks, H28 moves from F7 to O14, H29 moves from O12 to O15, H34 moves from O14 to O8 and H36 moves from O15 to O5.", "unstable_mode_per_cm": "155i", "that_mode_mostly_changes": ["O5–H36", "Si2–F7", "O12–H29", "O15–H36", "F7–H28", "Si2–O5"], "free_energy_at_25_C_kJ_per_mol": {"ωB97M-V": 99.6, "PBE0-D3(BJ)": 100.1, "r²SCAN-D4": 93.8, "LC-ωPBE-D3(BJ)": 99.5, "ωB97M-V in C-PCM": 118.0}, "energy_without_thermal_terms_by_ωB97M-V_kJ_per_mol": 36.9, "centre": "Si2", "centre's_charge": 1.53, "centre's_neighbours": [{"atoms": "Si2–O5", "group": "O(Si), which leaves", "length_ang": 1.894, "bond_order": 0.43, "charge": -0.96, "hydrogen_bonds_accepted": 1}, {"atoms": "Si2–C1", "group": "CH₃", "length_ang": 1.882, "bond_order": 0.84, "charge": -0.88, "angle_from_the_leaving_atom": 90}, {"atoms": "Si2–C3", "group": "CH₃", "length_ang": 1.88, "bond_order": 0.84, "charge": -0.88, "angle_from_the_leaving_atom": 92}, {"atoms": "Si2–C4", "group": "CH₃", "length_ang": 1.877, "bond_order": 0.84, "charge": -0.89, "angle_from_the_leaving_atom": 95}, {"atoms": "Si2–F7", "group": "F", "length_ang": 1.987, "bond_order": 0.3, "charge": -0.63, "hydrogen_bonds_accepted": 1, "angle_from_the_leaving_atom": 175}], "other_changing_bonds": [{"atoms": "O5–H36", "length_ang": 1.375, "bond_order": 0.28}, {"atoms": "F7–H28", "length_ang": 1.394, "bond_order": 0.22}, {"atoms": "O8–H34", "length_ang": 1.472, "bond_order": 0.21}, {"atoms": "O12–H29", "length_ang": 1.441, "bond_order": 0.23}, {"atoms": "O14–H28", "length_ang": 1.047, "bond_order": 0.61}, {"atoms": "O14–H34", "length_ang": 1.042, "bond_order": 0.62}, {"atoms": "O15–H29", "length_ang": 1.055, "bond_order": 0.59}, {"atoms": "O15–H36", "length_ang": 1.089, "bond_order": 0.55}]}, {"point": "the products' complex", "molecules": "SiC₃H₉F + H₃PO₄ + SiH₄O + 3 H₂O", "free_energy_at_25_C_kJ_per_mol": {"ωB97M-V": 20.8, "PBE0-D3(BJ)": 22.6, "r²SCAN-D4": 21.5, "LC-ωPBE-D3(BJ)": 24.6, "ωB97M-V in C-PCM": 32.7}, "energy_without_thermal_terms_by_ωB97M-V_kJ_per_mol": -35.1, "centre": "Si2", "centre's_charge": 1.64, "centre's_neighbours": [{"atoms": "Si2–O5", "group": "OH(Si), which leaves", "length_ang": 4.603, "bond_order": 0, "charge": -0.88, "hydrogen_bonds_accepted": 1}, {"atoms": "Si2–C1", "group": "CH₃", "length_ang": 1.853, "bond_order": 0.85, "charge": -0.91}, {"atoms": "Si2–C3", "group": "CH₃", "length_ang": 1.854, "bond_order": 0.85, "charge": -0.92}, {"atoms": "Si2–C4", "group": "CH₃", "length_ang": 1.854, "bond_order": 0.85, "charge": -0.92}, {"atoms": "Si2–F7", "group": "F", "length_ang": 1.679, "bond_order": 0.56, "charge": -0.56, "hydrogen_bonds_accepted": 2}]}], "barrier": {"at_25_C_kJ_per_mol": {"ωB97M-V": 99.6, "PBE0-D3(BJ)": 100.1, "r²SCAN-D4": 93.8, "LC-ωPBE-D3(BJ)": 99.5, "ωB97M-V in C-PCM": 118.0}, "range_over_the_methods_kJ_per_mol": 24.2, "that_range_as_percent_of_ωB97M-V's_barrier": 24, "by_ωB97M-V_it_runs": "from the separate reactants to saddle 1", "its_parts_by_ωB97M-V_kJ_per_mol": {"energy_in_a_vacuum": 42.2, "the_continuum": -5.3, "zero_point_energy": 5.0, "thermal_enthalpy": -2.0, "minus_T_times_entropy": 59.7}, "the_same_rise_by_the_structures'_B3LYP-D4_kJ_per_mol": 104.8}, "rates": [{"celsius": 25, "barrier_by_ωB97M-V_kJ_per_mol": 99.6, "log10_of_the_rate_per_second_with_1_mol_per_L_of_etchant_with_its_parts_together": {"ωB97M-V": -4.7, "PBE0-D3(BJ)": -4.7, "r²SCAN-D4": -3.6, "LC-ωPBE-D3(BJ)": -4.6, "ωB97M-V in C-PCM": -7.9}}, {"celsius": 80, "barrier_by_ωB97M-V_kJ_per_mol": 111.0, "log10_of_the_rate_per_second_with_1_mol_per_L_of_etchant_with_its_parts_together": {"ωB97M-V": -3.5, "PBE0-D3(BJ)": -3.6, "r²SCAN-D4": -2.7, "LC-ωPBE-D3(BJ)": -3.5, "ωB97M-V in C-PCM": -6.3}}, {"celsius": 160, "barrier_by_ωB97M-V_kJ_per_mol": 127.6, "log10_of_the_rate_per_second_with_1_mol_per_L_of_etchant_with_its_parts_together": {"ωB97M-V": -2.4, "PBE0-D3(BJ)": -2.5, "r²SCAN-D4": -1.7, "LC-ωPBE-D3(BJ)": -2.4, "ωB97M-V in C-PCM": -4.6}}], "net_reaction": {"about": "That bond's reaction with the neutral reagent, between separate molecules in the continuum with no explicit water, each at 1 mol/L but for water, which is pure. Against eight measured equilibria, ωB97M-V's net reactions are 28 kJ/mol (109%) too favourable for the four in which HF replaces a borate's OH, and 6 (47%) off on average for the rest. Against the NBS tables (Wagman et al., J. Phys. Chem. Ref. Data 11, Suppl. 2, 1982), ωB97M-V in SMD hydrates a lone HF 14 kJ/mol (43%) too weakly, and a water 4 kJ/mol (16%) too strongly, which by itself makes the side with HF too high.", "smiles": "C[Si](C)(C)O[SiH3] + F >> C[Si](C)(C)F + O[SiH3]", "free_energy_at_25_C_kJ_per_mol": {"ωB97M-V": -36.6, "PBE0-D3(BJ)": -34.0, "r²SCAN-D4": -38.8, "LC-ωPBE-D3(BJ)": -33.3, "CCSD(T)": -33.9, "ωB97M-V in C-PCM": -33.4}, "energy_without_thermal_terms_by_ωB97M-V_kJ_per_mol": -31.1}, "starts_in_the_search": 9091, "series": ["Si–OSiH₃, with OH or CH₃ on the centre, in which what changes is the number of CH₃ groups on the centre", "Si–OSiH₃, with F or CH₃ on the centre, in which what changes is the number of CH₃ groups on the centre", "Si–OSiH₃, with OSiH₃ or CH₃ on the centre, in which what changes is the number of CH₃ groups on the centre", "Si(CH₃)₂R–OSiH₃, in which what changes is the group R on the centre", "Si(CH₃)₃–OSiH₃ with each etchant"], "structures_ang": {"the separate cluster": ["C 0.764 1.252 1.228", "Si 0.421 -0.185 0.090", "C 1.201 -1.754 0.718", "C 0.972 0.202 -1.650", "O -1.230 -0.450 0.065", "Si -2.669 0.259 -0.264", "H 1.847 1.455 1.278", "H 0.409 1.042 2.251", "H 0.264 2.168 0.873", "H 2.298 -1.651 0.758", "H 0.963 -2.605 0.058", "H 0.844 -1.995 1.733", "H 0.472 1.108 -2.032", "H 0.740 -0.631 -2.334", "H 2.061 0.376 -1.682", "H -2.909 1.408 0.646", "H -3.740 -0.747 -0.069", "H -2.708 0.747 -1.667"], "the reactants' complex": ["C -2.399 0.930 -0.135", "Si -1.762 -0.460 0.924", "C -0.779 0.155 2.376", "C -3.142 -1.597 1.449", "O -0.685 -1.379 -0.020", "Si -0.904 -2.545 -1.184", "F 0.537 3.282 0.646", "O 1.857 -0.888 0.457", "P 2.439 0.431 -0.170", "O 3.409 0.036 -1.320", "O 3.401 1.048 0.885", "O 1.326 1.346 -0.607", "O 2.248 2.465 2.692", "O 2.268 -0.924 -3.386", "O 0.017 0.501 -2.915", "H -3.118 1.542 0.434", "H -2.914 0.542 -1.029", "H -1.577 1.584 -0.465", "H -1.431 0.738 3.047", "H 0.046 0.807 2.052", "H -0.354 -0.682 2.953", "H -3.868 -1.046 2.070", "H -3.686 -2.000 0.578", "H -2.760 -2.444 2.041", "H 0.395 -2.738 -1.863", "H -1.329 -3.814 -0.545", "H -1.940 -2.115 -2.150", "H 0.845 2.484 0.123", "H 0.883 -1.064 0.280", "H 2.970 -0.388 -2.157", "H 2.954 1.578 1.642", "H 1.777 1.913 3.337", "H 1.544 2.884 2.155", "H 2.066 -1.866 -3.268", "H 1.391 -0.458 -3.329", "H -0.109 1.256 -3.511", "H 0.382 0.886 -2.087"], "saddle 1": ["C -1.185 1.074 1.316", "Si -0.220 -0.531 1.498", "C 0.933 -1.222 0.183", "C -0.255 -1.412 3.156", "O -1.692 -1.486 0.785", "Si -2.995 -2.203 1.487", "F 1.329 0.553 2.108", "O 0.462 2.663 -1.277", "P 0.053 1.844 -2.468", "O 0.079 2.872 -3.703", "O 1.135 0.729 -2.807", "O -1.289 1.159 -2.443", "O 3.532 0.742 -1.534", "O 2.231 2.029 0.386", "O -1.841 -1.139 -1.649", "H -0.636 1.971 1.633", "H -2.105 0.999 1.920", "H -1.501 1.209 0.271", "H 0.996 -0.538 -0.675", "H 0.581 -2.194 -0.190", "H 1.951 -1.346 0.581", "H 0.568 -1.095 3.812", "H -0.179 -2.503 3.012", "H -1.202 -1.217 3.688", "H -2.623 -3.476 2.154", "H -3.627 -1.316 2.498", "H -3.986 -2.497 0.420", "H 1.854 1.393 1.127", "H -1.568 -0.165 -1.948", "H -0.262 2.502 -4.535", "H 2.034 0.824 -2.395", "H 4.299 1.185 -1.933", "H 3.813 -0.175 -1.377", "H 1.457 2.298 -0.257", "H 2.846 1.505 -0.204", "H -1.768 -1.280 -0.572", "H -1.220 -1.757 -2.070"], "the products' complex": ["C -1.367 -1.990 0.639", "Si 0.241 -2.371 -0.199", "C 0.156 -2.290 -2.049", "C 1.038 -3.923 0.430", "O -1.486 1.590 1.386", "Si -2.872 1.385 2.276", "F 1.287 -1.135 0.244", "O -0.971 1.134 -1.113", "P -0.597 2.345 -2.049", "O 0.576 1.786 -2.936", "O -0.050 3.495 -1.127", "O -1.698 2.846 -2.902", "O 1.889 3.000 0.512", "O 2.498 0.523 -1.710", "O 0.985 0.926 2.081", "H -1.233 -1.885 1.728", "H -1.808 -1.062 0.248", "H -2.080 -2.812 0.461", "H -0.513 -3.082 -2.426", "H 1.151 -2.441 -2.498", "H -0.238 -1.319 -2.385", "H 0.415 -4.794 0.168", "H 1.147 -3.899 1.527", "H 2.034 -4.069 -0.018", "H -3.991 1.410 1.308", "H -2.844 0.093 3.002", "H -3.029 2.488 3.257", "H -0.596 1.351 1.768", "H -1.241 1.346 -0.163", "H 1.315 1.290 -2.450", "H 0.709 3.273 -0.482", "H 2.060 3.778 1.065", "H 1.628 2.285 1.140", "H 2.936 -0.093 -2.317", "H 2.127 -0.041 -1.005", "H 1.162 0.099 1.593", "H 1.262 0.767 2.997"]}, "run_times": ["search by a learned potential (OrbMol-v2) plus a model of solvation (37 atoms): 1,294 s on 32 vCPUs (AMD EPYC).", "convergence of saddles, with the descents to their ends, by B3LYP-D4 in C-PCM water, in PySCF (37 atoms): 1,533 s on 16 vCPUs (AMD EPYC).", "relaxation of the lowest candidates by B3LYP-D4 in C-PCM water, in PySCF, 2 runs (37 atoms): 759 to 886 s each on 16 vCPUs (AMD EPYC).", "vibrations by B3LYP-D4 in C-PCM water, in PySCF, 3 runs (37 atoms): 1,388 to 1,765 s each on 32 vCPUs (AMD EPYC, Intel Xeon).", "search by a learned potential (OrbMol-v2) plus a model of solvation, 3 runs (14 to 19 atoms): 19 to 689 s each on 16 vCPUs (AMD EPYC, Intel Xeon).", "relaxation of the lowest candidates by B3LYP-D4 in C-PCM water, in PySCF, 4 runs (2 to 18 atoms): 12 to 288 s each on 4 vCPUs (AMD EPYC).", "vibrations by B3LYP-D4 in C-PCM water, in PySCF, 2 runs (18 to 19 atoms): 165 to 299 s each on 16 vCPUs (AMD EPYC).", "relaxation of the lowest candidates by B3LYP-D4 in C-PCM water, in PySCF (19 atoms): 320 s on 8 vCPUs (AMD EPYC).", "search by a learned potential (OrbMol-v2) plus a model of solvation, 2 runs (2 to 6 atoms): 11 to 18 s each on 4 vCPUs (AMD EPYC).", "vibrations by B3LYP-D4 in C-PCM water, in PySCF, 3 runs (2 to 14 atoms): 7 to 202 s each on 4 vCPUs (AMD EPYC).", "def2-TZVPD single points in PySCF, in four functionals in SMD water, and in ωB97M-V also in C-PCM and a vacuum, 3 runs (37 atoms): 1,497 to 1,552 s each on 8 vCPUs (AMD EPYC).", "def2-TZVPD single points in PySCF, in four functionals in SMD water, and in ωB97M-V also in C-PCM and a vacuum, 5 runs (2 to 19 atoms): 11 to 360 s each on 4 vCPUs (AMD EPYC)."]}